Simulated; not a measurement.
{"series": "HfO2 with n Gd on cation sites and n Nb on cation sites, in a cell of 32 formula units, stress-free", "what_changes": "the number n", "about": "These values are gathered from the members' own records, and the series may have further members that aren't given here. A pair of members is compared in the methods that have both. The methods disagree on it if two put it in opposite orders, each by more than any stated margin, and it's otherwise too close to tell if one is within that margin. Signs are counted likewise. A percentage is null where the mean size is within the margin. Agreement between methods doesn't show that they're right.", "quantities": [{"quantity": "the monoclinic (P2₁/c) phase's energy over the polar phase's, in meV per formula unit"}, {"quantity": "the tetragonal (P4₂/nmc) phase's energy over the polar phase's, in meV per formula unit"}, {"quantity": "the polar phase's gap, in eV", "methods_and_checks": ["DFT, from structures that the learned potential PET-MAD proposed. Each semilocal functional has its own relaxations, and any other method is a single point on those of r²SCAN+rVV10. The gap counts a defect's level. The nearest checks against measurements follow. The HSE06 gap, against a film of Hf0.5Zr0.5O2: 6% too high on 1 value (mark 10%). This met our marks."], "agreement": {"margin": 0.03, "all methods": {"on_each_pair's_order": {"agree": 5, "disagree": 0, "too_close_to_tell": 1}}, "r²SCAN against r²SCAN+rVV10": {"on_each_pair's_order": {"agree": 5, "disagree": 0, "too_close_to_tell": 1}, "mean_difference": 0.0075, "mean_absolute_difference_as_percent_of_the_mean_size": 0.2}, "PBEsol against r²SCAN+rVV10": {"on_each_pair's_order": {"agree": 5, "disagree": 0, "too_close_to_tell": 1}, "mean_difference": -0.46, "mean_absolute_difference_as_percent_of_the_mean_size": 11.9}, "LDA against r²SCAN+rVV10": {"on_each_pair's_order": {"agree": 5, "disagree": 0, "too_close_to_tell": 1}, "mean_difference": -0.455, "mean_absolute_difference_as_percent_of_the_mean_size": 11.7}, "HSE06 against r²SCAN+rVV10": {"on_each_pair's_order": {"agree": 5, "disagree": 0, "too_close_to_tell": 1}, "mean_difference": 1.11, "mean_absolute_difference_as_percent_of_the_mean_size": 28.8}}}, {"quantity": "the barrier to uniform reversal by the tetragonal structure, in meV per formula unit"}, {"quantity": "the barrier to uniform reversal across the cation planes, in meV per formula unit"}, {"quantity": "the barrier on the lowest free path found, in meV per formula unit"}, {"quantity": "the polarisation that reverses by the tetragonal structure, in μC/cm²", "methods_and_checks": ["DFT, from structures that the learned potential PET-MAD proposed. Each semilocal functional has its own relaxations, and any other method is a single point on those of r²SCAN+rVV10. The nearest checks against measurements follow, for r²SCAN+rVV10. The polarisation by the tetragonal route, against spontaneous ones inferred from Y-doped HfO2 films: 12% off on 3 values (mark 20%). This met our marks. That polarisation, against √3 times the remanent one of (111) HfO2 films with Ce, Y or Zr: 2.1 times as large on 5 values (mark 20%); the changes are 46% off; 2 of 2 go the right way. This missed our marks. A remanent value counts only the part of a film that is polar and switches."], "agreement": {"margin": 0.3, "all methods": {"on_each_pair's_order": {"agree": 2, "disagree": 0, "too_close_to_tell": 4}}, "r²SCAN against r²SCAN+rVV10": {"on_each_pair's_order": {"agree": 2, "disagree": 0, "too_close_to_tell": 4}, "mean_difference": -2.25, "mean_absolute_difference_as_percent_of_the_mean_size": 4.2}, "PBEsol against r²SCAN+rVV10": {"on_each_pair's_order": {"agree": 2, "disagree": 0, "too_close_to_tell": 4}, "mean_difference": 0.275, "mean_absolute_difference_as_percent_of_the_mean_size": 0.5}, "LDA against r²SCAN+rVV10": {"on_each_pair's_order": {"agree": 2, "disagree": 0, "too_close_to_tell": 4}, "mean_difference": 2.85, "mean_absolute_difference_as_percent_of_the_mean_size": 5.3}}}, {"quantity": "the polarisation that reverses across the cation planes, in μC/cm²", "methods_and_checks": ["DFT, from structures that the learned potential PET-MAD proposed. Each semilocal functional has its own relaxations, and any other method is a single point on those of r²SCAN+rVV10. The nearest checks against measurements follow, for r²SCAN+rVV10. The polarisation by the tetragonal route, against spontaneous ones inferred from Y-doped HfO2 films: 12% off on 3 values (mark 20%). This met our marks. That polarisation, against √3 times the remanent one of (111) HfO2 films with Ce, Y or Zr: 2.1 times as large on 5 values (mark 20%); the changes are 46% off; 2 of 2 go the right way. This missed our marks. A remanent value counts only the part of a film that is polar and switches."]}]}